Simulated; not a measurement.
{"material": "amorphous TiO₂ on InGaSb₂", "family": "amorphous insulators on silicon, germanium and other cubic channels", "design": {"channel": "InGaSb2", "host": "Ti", "guest": null, "share": 0.4, "nitrogen": 0}, "what": "one periodic stack of amorphous TiO₂ and InGaSb₂(001), with two interfaces", "formula": "Ga24In24Ti56O124Sb40", "method": "A stack is periodic, with two abrupt interfaces on InGaSb₂(001), and has no native oxide, interlayer, hydrogen or fixed charge. Both of the channel's faces end in Ga and In. The insulator has just enough extra anions to take the electrons of the faces' cut bonds. The channel is an unstrained, ordered cell of eight atoms, and not a random alloy. The insulator was melted and quenched between the faces by the learned potential PET-MAD, with every mass set to 25 u, under restraints that keep the channel whole, its back bonds free of anions, the anions apart and the film unpolarised. Then r²SCAN relaxed it for up to about eight steps at one k-point, with the channel's inner planes held, and lined up the two sides by the potentials at their atoms. The insulator's edges are medians over 6 cells of the glass alone, which PET-MAD quenched and r²SCAN relaxed. They are from PBE0 with 1/ε∞ of exact exchange, in one snapshot of PET-MAD's zero-point and 300 K vibrations. The channel's edges are HSE06's at r²SCAN's lattice, with the valence edge raised as spin–orbit coupling raises r²SCAN's. The code is our DFT code, but for the channel's lattice and spin–orbit shift and the glass's ε∞, which are VASP's.", "check_against_measurements": {"summary": "This method failed its check, against internal photoemission from one group on 12 channels and photoemission from seven groups on silicon. Between channels, a change in the insulator's conduction edge over the channel's valence edge was 0.68 eV off (root mean square), where 0.5 was allowed and predicting no change gives 0.70. A change of insulator was 0.69 eV off for electrons, against 0.64, and 0.87 for holes, against 0.92. Without silica, both were about twice as far off as predicting no change. Against internal photoemission, the conduction edges of insulators other than silica lay 0.5 eV too low on silicon, on average, and 0.5 eV too high on germanium. Barriers for holes were 0.7 eV too high on average, and Al₂O₃'s and HfO₂'s on silicon 0.9 to 2.3 eV too high. Nine of the alloy channels weren't compared, SiGe among them. The channel's gap, which the barrier for electrons subtracts, is unchecked, as are the density, the permittivity and the bonds.", "properties": {}}, "caveats": ["The potential feels no long-range field, and it sets where the ions near the interface end up, and so the interface's dipole. Melting eight pairs again in r²SCAN moved their mean barriers by up to 0.7 eV, and the standard errors leave that out.", "A stack has a gap if r²SCAN gives it over 0.3 eV at its one k-point. The others are averaged in, and the mean is unsound if they are the majority.", "By our own rule, a cell is partly crystallised if its cations' strongest Bragg peak is over half a perfect crystal's. Glassy ones have 0.15 to 0.4 of it, and some lie between.", "The hybrid's gaps of these glasses can miss those of real films by about 2 eV either way. Silica's is 9.9 eV against a measured 8.9 (Afanas'ev and Stesmans, 2000)."], "caution": "Some of these results are doubtful; see the notes after them.", "this_stack": {"electron_barrier_ev": 1.473, "hole_barrier_ev": 3.068, "r2scan_gap_at_one_k_point_ev": 0.931}, "mean_of_all_stacks": {"electron_barrier_ev": 1.469, "hole_barrier_ev": 3.071, "percent_with_a_gap": 100.0}, "partly_crystallised": false, "strongest_bragg_peak_of_the_cations": 0.175, "mean_atom_of_the_channel_faces": {"bonds_to_insulator_anions": 2.188, "bonds_to_insulator_cations": 0.312, "bonds_along_the_face": 0.0, "share_with_under_four_bonds": 0.0}, "largest_force_left_ev_angstrom": 0.186, "quench_ps": 13.8, "structure_from_learned_potential": {"lattice_angstrom": [[12.697, 0.0, 0.0], [0.0, 12.697, 0.0], [0.0, 0.0, 33.924]], "sites_fractional": [["Ga", 0.0117, 0.9974, 0.4581], ["In", 0.2102, 0.2012, 0.4881], ["Ga", 0.9847, 0.5183, 0.4676], ["In", 0.2724, 0.7668, 0.4724], ["Ga", 0.4434, 0.9868, 0.467], ["In", 0.7403, 0.2289, 0.4643], ["Ga", 0.5724, 0.5266, 0.4681], ["In", 0.7341, 0.7521, 0.4527], ["Sb", 0.1035, 0.3628, 0.4315], ["Sb", 0.364, 0.142, 0.4252], ["Sb", 0.126, 0.8616, 0.4186], ["Sb", 0.3959, 0.6166, 0.4293], ["Sb", 0.629, 0.3747, 0.418], ["Sb", 0.8792, 0.1147, 0.4162], ["Sb", 0.5911, 0.8869, 0.4204], ["Sb", 0.8887, 0.6366, 0.413], ["Ga", 0.0004, 0.2525, 0.3759], ["In", 0.2516, 0.0025, 0.3756], ["Ga", 0.0061, 0.7565, 0.3702], ["In", 0.244, 0.4908, 0.3818], ["Ga", 0.4949, 0.2518, 0.3758], ["In", 0.7407, 0.9915, 0.3732], ["Ga", 0.4931, 0.7439, 0.3757], ["In", 0.756, 0.5044, 0.3718], ["Sb", 0.1164, 0.125, 0.3275], ["Sb", 0.3836, 0.375, 0.3275], ["Sb", 0.1164, 0.625, 0.3275], ["Sb", 0.3836, 0.875, 0.3275], ["Sb", 0.6164, 0.125, 0.3275], ["Sb", 0.8836, 0.375, 0.3275], ["Sb", 0.6164, 0.625, 0.3275], ["Sb", 0.8836, 0.875, 0.3275], ["Ga", 0.0, 0.0, 0.2807], ["In", 0.25, 0.25, 0.2807], ["Ga", 0.0, 0.5, 0.2807], ["In", 0.25, 0.75, 0.2807], ["Ga", 0.5, 0.0, 0.2807], ["In", 0.75, 0.25, 0.2807], ["Ga", 0.5, 0.5, 0.2807], ["In", 0.75, 0.75, 0.2807], ["Sb", 0.1164, 0.375, 0.2339], ["Sb", 0.3836, 0.125, 0.2339], ["Sb", 0.1164, 0.875, 0.2339], ["Sb", 0.3836, 0.625, 0.2339], ["Sb", 0.6164, 0.375, 0.2339], ["Sb", 0.8836, 0.125, 0.2339], ["Sb", 0.6164, 0.875, 0.2339], ["Sb", 0.8836, 0.625, 0.2339], ["Ga", 0.0, 0.25, 0.1871], ["In", 0.25, 0.0, 0.1871], ["Ga", 0.0, 0.75, 0.1871], ["In", 0.25, 0.5, 0.1871], ["Ga", 0.5, 0.25, 0.1871], ["In", 0.75, 0.0, 0.1871], ["Ga", 0.5, 0.75, 0.1871], ["In", 0.75, 0.5, 0.1871], ["Sb", 0.1164, 0.125, 0.1404], ["Sb", 0.3836, 0.375, 0.1404], ["Sb", 0.1164, 0.625, 0.1404], ["Sb", 0.3836, 0.875, 0.1404], ["Sb", 0.6164, 0.125, 0.1404], ["Sb", 0.8836, 0.375, 0.1404], ["Sb", 0.6164, 0.625, 0.1404], ["Sb", 0.8836, 0.875, 0.1404], ["Ga", 0.0034, 0.9968, 0.091], ["In", 0.2561, 0.2431, 0.0922], ["Ga", 0.0019, 0.4991, 0.0929], ["In", 0.2496, 0.7498, 0.0925], ["Ga", 0.4883, 0.0095, 0.0955], ["In", 0.7472, 0.2571, 0.0926], ["Ga", 0.5022, 0.5003, 0.0962], ["In", 0.7465, 0.756, 0.0955], ["Sb", 0.1423, 0.3903, 0.0486], ["Sb", 0.3733, 0.1083, 0.0421], ["Sb", 0.1256, 0.8701, 0.0401], ["Sb", 0.392, 0.6224, 0.0496], ["Sb", 0.6178, 0.3929, 0.0466], ["Sb", 0.8887, 0.1349, 0.0475], ["Sb", 0.617, 0.8941, 0.0549], ["Sb", 0.8794, 0.6325, 0.0504], ["Ga", 0.0227, 0.2586, 0.0093], ["In", 0.2693, 0.9539, 0.9799], ["Ga", 0.0142, 0.7207, 0.9999], ["In", 0.3113, 0.4736, 0.9964], ["Ga", 0.4974, 0.2527, 0.0092], ["In", 0.7456, 0.0129, 0.0055], ["Ga", 0.5104, 0.7608, 0.0122], ["In", 0.716, 0.5612, 0.0009], ["O", 0.5902, 0.0283, 0.5941], ["O", 0.9646, 0.0771, 0.726], ["Ti", 0.6831, 0.1886, 0.6964], ["O", 0.8954, 0.0319, 0.5655], ["Ti", 0.6937, 0.8674, 0.7169], ["Ti", 0.4187, 0.0891, 0.8932], ["Ti", 0.5992, 0.3848, 0.7602], ["O", 0.4603, 0.3905, 0.5699], ["O", 0.5104, 0.6554, 0.7379], ["O", 0.9915, 0.005, 0.652], ["O", 0.3305, 0.9121, 0.4784], ["Ti", 0.3154, 0.3917, 0.5436], ["O", 0.6135, 0.9114, 0.6658], ["Ti", 0.1679, 0.6106, 0.5372], ["O", 0.1441, 0.8315, 0.6716], ["O", 0.9618, 0.2662, 0.6748], ["Ti", 0.2541, 0.1091, 0.8261], ["Ti", 0.8817, 0.8749, 0.9468], ["Ti", 0.4241, 0.8349, 0.9311], ["Ti", 0.4284, 0.687, 0.8352], ["O", 0.1646, 0.1924, 0.7069], ["O", 0.4188, 0.3888, 0.875], ["O", 0.8067, 0.7736, 0.5087], ["O", 0.9812, 0.36, 0.9709], ["Ti", 0.9187, 0.9361, 0.8529], ["Ti", 0.3751, 0.9056, 0.8277], ["Ti", 0.6737, 0.5725, 0.8156], ["O", 0.9525, 0.4187, 0.5447], ["O", 0.8057, 0.6797, 0.6392], ["O", 0.0618, 0.2242, 0.8927], ["O", 0.3851, 0.322, 0.984], ["Ti", 0.4208, 0.2628, 0.613], ["Ti", 0.7652, 0.2817, 0.8504], ["Ti", 0.3811, 0.3318, 0.9261], ["O", 0.5039, 0.8009, 0.808], ["O", 0.384, 0.112, 0.6201], ["Ti", 0.8245, 0.9283, 0.5365], ["Ti", 0.4047, 0.0438, 0.7508], ["O", 0.5371, 0.2052, 0.8402], ["O", 0.5386, 0.8594, 0.7294], ["O", 0.5056, 0.2025, 0.5666], ["Ti", 0.6329, 0.5994, 0.7202], ["O", 0.7855, 0.7564, 0.9354], ["O", 0.6174, 0.2057, 0.5058], ["O", 0.6753, 0.5423, 0.6704], ["O", 0.6852, 0.5169, 0.7628], ["O", 0.7116, 0.9028, 0.7678], ["O", 0.2892, 0.5262, 0.5366], ["O", 0.8522, 0.2487, 0.5063], ["O", 0.3057, 0.711, 0.6294], ["O", 0.3078, 0.1645, 0.8715], ["Ti", 0.6685, 0.9391, 0.895], ["Ti", 0.0046, 0.1618, 0.8441], ["O", 0.2384, 0.9458, 0.6273], ["O", 0.4164, 0.8522, 0.986], ["O", 0.3657, 0.5942, 0.8755], ["O", 0.5739, 0.8617, 0.9327], ["Ti", 0.4242, 0.6302, 0.6238], ["O", 0.5815, 0.4416, 0.5154], ["O", 0.8386, 0.8758, 0.9951], ["O", 0.6194, 0.593, 0.9145], ["O", 0.8058, 0.516, 0.9475], ["Ti", 0.2808, 0.8281, 0.6595], ["Ti", 0.1186, 0.8216, 0.9113], ["O", 0.5268, 0.6983, 0.6496], ["Ti", 0.6514, 0.7313, 0.9284], ["O", 0.1824, 0.1608, 0.6222], ["O", 0.3272, 0.1304, 0.7807], ["O", 0.7326, 0.1609, 0.8055], ["O", 0.8264, 0.2709, 0.5921], ["O", 0.8027, 0.8445, 0.5801], ["O", 0.9282, 0.0506, 0.8112], ["O", 0.4831, 0.3782, 0.7915], ["O", 0.4772, 0.6121, 0.574], ["O", 0.6616, 0.9762, 0.8401], ["O", 0.822, 0.9344, 0.896], ["O", 0.3577, 0.0667, 0.7017], ["O", 0.3856, 0.8062, 0.869], ["O", 0.1479, 0.9774, 0.9326], ["O", 0.0106, 0.7967, 0.9504], ["Ti", 0.7547, 0.5539, 0.6226], ["O", 0.0295, 0.8615, 0.8713], ["O", 0.3647, 0.79, 0.7039], ["Ti", 0.2515, 0.0631, 0.5912], ["Ti", 0.2735, 0.1607, 0.6723], ["Ti", 0.4894, 0.5236, 0.8976], ["O", 0.3482, 0.6915, 0.793], ["O", 0.9855, 0.0564, 0.8809], ["Ti", 0.9564, 0.4902, 0.9491], ["Ti", 0.6038, 0.0946, 0.8139], ["O", 0.6199, 0.6926, 0.9841], ["O", 0.8155, 0.3786, 0.8854], ["Ti", 0.8838, 0.7469, 0.6021], ["O", 0.3411, 0.2743, 0.6635], ["Ti", 0.2831, 0.6597, 0.9176], ["O", 0.0429, 0.449, 0.9099], ["Ti", 0.5021, 0.8194, 0.6769], ["Ti", 0.8776, 0.0363, 0.6831], ["O", 0.8588, 0.5426, 0.4951], ["Ti", 0.5936, 0.0806, 0.542], ["O", 0.6126, 0.21, 0.9794], ["Ti", 0.0843, 0.9136, 0.6309], ["O", 0.9454, 0.0142, 0.955], ["Ti", 0.5622, 0.4322, 0.66], ["O", 0.7244, 0.3223, 0.6731], ["Ti", 0.0248, 0.207, 0.7169], ["O", 0.466, 0.2083, 0.9228], ["O", 0.0877, 0.0879, 0.4912], ["O", 0.53, 0.2999, 0.6425], ["O", 0.0898, 0.1921, 0.9666], ["O", 0.1258, 0.1659, 0.8168], ["O", 0.6289, 0.2615, 0.7394], ["O", 0.6341, 0.4534, 0.6093], ["Ti", 0.1493, 0.274, 0.5835], ["O", 0.0664, 0.3682, 0.6059], ["O", 0.894, 0.6283, 0.5697], ["O", 0.8402, 0.8437, 0.8251], ["Ti", 0.986, 0.4882, 0.5886], ["Ti", 0.6285, 0.1524, 0.9307], ["O", 0.0332, 0.1945, 0.5583], ["Ti", 0.9128, 0.2799, 0.5501], ["O", 0.6615, 0.8018, 0.874], ["O", 0.2521, 0.1347, 0.5468], ["O", 0.7049, 0.0341, 0.9466], ["O", 0.2616, 0.808, 0.9369], ["Ti", 0.7325, 0.4886, 0.8982], ["O", 0.6715, 0.3715, 0.8178], ["Ti", 0.0953, 0.3214, 0.9281], ["Ti", 0.4358, 0.7708, 0.756], ["Ti", 0.84, 0.2858, 0.6451], ["O", 0.6931, 0.6996, 0.7985], ["O", 0.898, 0.2511, 0.8338], ["O", 0.0952, 0.5764, 0.5834], ["Ti", 0.7912, 0.6333, 0.5247], ["Ti", 0.5171, 0.3011, 0.5267], ["O", 0.8149, 0.9154, 0.6918], ["O", 0.5387, 0.5817, 0.8374], ["O", 0.4248, 0.9055, 0.6452], ["O", 0.2144, 0.7387, 0.5281], ["Ti", 0.022, 0.047, 0.5425], ["O", 0.5771, 0.1143, 0.6757], ["O", 0.7121, 0.2042, 0.8913], ["O", 0.3707, 0.9907, 0.9269], ["O", 0.4952, 0.0184, 0.5161], ["O", 0.9507, 0.9452, 0.5047], ["O", 0.5632, 0.0484, 0.8992], ["O", 0.5413, 0.0703, 0.768], ["O", 0.3898, 0.3159, 0.5038], ["O", 0.4369, 0.6951, 0.9324], ["O", 0.4461, 0.0199, 0.8413], ["O", 0.2452, 0.9671, 0.8355], ["O", 0.7671, 0.5661, 0.8557], ["Ti", 0.0488, 0.0801, 0.9312], ["O", 0.7121, 0.0054, 0.5232], ["O", 0.1128, 0.9885, 0.5771], ["O", 0.2472, 0.5733, 0.9543], ["Ti", 0.701, 0.8368, 0.8158], ["O", 0.365, 0.9131, 0.7712], ["O", 0.8684, 0.4642, 0.626], ["Ti", 0.5272, 0.0187, 0.6398], ["O", 0.9422, 0.2476, 0.7599], ["O", 0.2386, 0.3386, 0.9283], ["O", 0.4365, 0.4692, 0.9418], ["O", 0.6042, 0.4176, 0.8868], ["Ti", 0.571, 0.5096, 0.5654], ["O", 0.0902, 0.5799, 0.4952], ["O", 0.7982, 0.1435, 0.6571], ["O", 0.0106, 0.8059, 0.6104], ["O", 0.5498, 0.4512, 0.7148], ["O", 0.0209, 0.5879, 0.9772], ["Ti", 0.5277, 0.3458, 0.8405], ["O", 0.7004, 0.7254, 0.7139], ["O", 0.6618, 0.6288, 0.4868], ["O", 0.7708, 0.1065, 0.7294], ["O", 0.2888, 0.328, 0.5935], ["O", 0.4419, 0.501, 0.6461], ["O", 0.699, 0.5897, 0.5673], ["Ti", 0.859, 0.1363, 0.7727], ["O", 0.1552, 0.6956, 0.8932], ["O", 0.184, 0.3292, 0.5315]]}, "structure_after_r2scan": {"lattice_angstrom": [[12.697, 0.0, 0.0], [0.0, 12.697, 0.0], [0.0, 0.0, 33.924]], "sites_fractional": [["Ga", 0.0161, 0.9901, 0.4576], ["In", 0.2162, 0.1982, 0.4871], ["Ga", 0.9907, 0.5143, 0.4664], ["In", 0.2741, 0.7577, 0.4732], ["Ga", 0.4429, 0.9784, 0.4663], ["In", 0.7376, 0.2203, 0.4627], ["Ga", 0.5793, 0.5186, 0.4656], ["In", 0.7286, 0.7506, 0.4509], ["Sb", 0.1033, 0.3565, 0.4312], ["Sb", 0.3674, 0.1387, 0.4256], ["Sb", 0.1282, 0.8539, 0.4187], ["Sb", 0.3986, 0.6123, 0.4294], ["Sb", 0.6324, 0.3684, 0.4156], ["Sb", 0.8819, 0.1101, 0.4172], ["Sb", 0.5881, 0.8843, 0.4185], ["Sb", 0.8908, 0.6379, 0.4141], ["Ga", 0.9996, 0.2504, 0.3753], ["In", 0.2507, 0.001, 0.3763], ["Ga", 0.005, 0.7558, 0.3694], ["In", 0.2436, 0.4886, 0.3824], ["Ga", 0.4937, 0.25, 0.375], ["In", 0.7411, 0.9913, 0.3732], ["Ga", 0.4899, 0.7406, 0.3748], ["In", 0.7583, 0.5059, 0.3718], ["Sb", 0.1164, 0.125, 0.3275], ["Sb", 0.3836, 0.375, 0.3275], ["Sb", 0.1164, 0.625, 0.3275], ["Sb", 0.3836, 0.875, 0.3275], ["Sb", 0.6164, 0.125, 0.3275], ["Sb", 0.8836, 0.375, 0.3275], ["Sb", 0.6164, 0.625, 0.3275], ["Sb", 0.8836, 0.875, 0.3275], ["Ga", 0.0, 0.0, 0.2807], ["In", 0.25, 0.25, 0.2807], ["Ga", 0.0, 0.5, 0.2807], ["In", 0.25, 0.75, 0.2807], ["Ga", 0.5, 0.0, 0.2807], ["In", 0.75, 0.25, 0.2807], ["Ga", 0.5, 0.5, 0.2807], ["In", 0.75, 0.75, 0.2807], ["Sb", 0.1164, 0.375, 0.2339], ["Sb", 0.3836, 0.125, 0.2339], ["Sb", 0.1164, 0.875, 0.2339], ["Sb", 0.3836, 0.625, 0.2339], ["Sb", 0.6164, 0.375, 0.2339], ["Sb", 0.8836, 0.125, 0.2339], ["Sb", 0.6164, 0.875, 0.2339], ["Sb", 0.8836, 0.625, 0.2339], ["Ga", 0.0, 0.25, 0.1871], ["In", 0.25, 0.0, 0.1871], ["Ga", 0.0, 0.75, 0.1871], ["In", 0.25, 0.5, 0.1871], ["Ga", 0.5, 0.25, 0.1871], ["In", 0.75, 0.0, 0.1871], ["Ga", 0.5, 0.75, 0.1871], ["In", 0.75, 0.5, 0.1871], ["Sb", 0.1164, 0.125, 0.1404], ["Sb", 0.3836, 0.375, 0.1404], ["Sb", 0.1164, 0.625, 0.1404], ["Sb", 0.3836, 0.875, 0.1404], ["Sb", 0.6164, 0.125, 0.1404], ["Sb", 0.8836, 0.375, 0.1404], ["Sb", 0.6164, 0.625, 0.1404], ["Sb", 0.8836, 0.875, 0.1404], ["Ga", 0.005, 0.9956, 0.0921], ["In", 0.2531, 0.2455, 0.0918], ["Ga", 0.0028, 0.4968, 0.0931], ["In", 0.2526, 0.7472, 0.0929], ["Ga", 0.494, 0.0037, 0.0944], ["In", 0.7489, 0.2551, 0.0928], ["Ga", 0.5036, 0.4975, 0.0968], ["In", 0.7431, 0.7604, 0.0956], ["Sb", 0.1413, 0.3911, 0.0451], ["Sb", 0.3773, 0.1108, 0.0423], ["Sb", 0.1233, 0.8662, 0.0422], ["Sb", 0.3939, 0.6172, 0.0497], ["Sb", 0.6189, 0.3909, 0.0464], ["Sb", 0.8935, 0.1354, 0.0467], ["Sb", 0.6268, 0.9012, 0.05], ["Sb", 0.87, 0.6245, 0.0519], ["Ga", 0.0202, 0.2608, 0.0056], ["In", 0.2624, 0.9687, 0.9859], ["Ga", 0.0078, 0.7148, 0.0055], ["In", 0.3089, 0.4787, 0.993], ["Ga", 0.4936, 0.2601, 0.0083], ["In", 0.7686, 0.0128, 0.9981], ["Ga", 0.5222, 0.7519, 0.0153], ["In", 0.7143, 0.5543, 0.9987], ["O", 0.5976, 0.0127, 0.5922], ["O", 0.9652, 0.0611, 0.7313], ["Ti", 0.6697, 0.1714, 0.7002], ["O", 0.8888, 0.0807, 0.5478], ["Ti", 0.6912, 0.8534, 0.7194], ["Ti", 0.3982, 0.0702, 0.8924], ["Ti", 0.587, 0.3738, 0.7598], ["O", 0.4737, 0.3821, 0.5685], ["O", 0.5085, 0.6473, 0.725], ["O", 0.9907, 0.9897, 0.655], ["O", 0.3247, 0.9074, 0.4732], ["Ti", 0.3252, 0.3827, 0.5452], ["O", 0.6187, 0.8917, 0.666], ["Ti", 0.1691, 0.5986, 0.5368], ["O", 0.1619, 0.8425, 0.6705], ["O", 0.956, 0.2204, 0.672], ["Ti", 0.2359, 0.0871, 0.8224], ["Ti", 0.8726, 0.85, 0.9427], ["Ti", 0.4121, 0.8286, 0.9381], ["Ti", 0.3955, 0.6564, 0.8265], ["O", 0.1639, 0.1921, 0.7092], ["O", 0.4112, 0.3742, 0.874], ["O", 0.791, 0.7872, 0.5069], ["O", 0.975, 0.3607, 0.9672], ["Ti", 0.9078, 0.9412, 0.8571], ["Ti", 0.3427, 0.8769, 0.8231], ["Ti", 0.6584, 0.5747, 0.815], ["O", 0.9611, 0.3827, 0.5519], ["O", 0.7905, 0.6868, 0.6314], ["O", 0.0548, 0.2616, 0.8799], ["O", 0.3766, 0.3206, 0.9831], ["Ti", 0.4318, 0.2416, 0.6123], ["Ti", 0.7541, 0.2731, 0.8468], ["Ti", 0.3716, 0.3255, 0.9263], ["O", 0.4666, 0.7745, 0.8055], ["O", 0.3966, 0.0903, 0.6162], ["Ti", 0.8231, 0.9277, 0.5294], ["Ti", 0.3943, 0.02, 0.7485], ["O", 0.5144, 0.187, 0.8353], ["O", 0.5364, 0.8414, 0.7291], ["O", 0.5131, 0.1919, 0.565], ["Ti", 0.6349, 0.5862, 0.7183], ["O", 0.7815, 0.7374, 0.9287], ["O", 0.6105, 0.1907, 0.5016], ["O", 0.683, 0.5297, 0.6707], ["O", 0.671, 0.5092, 0.7649], ["O", 0.71, 0.8977, 0.7696], ["O", 0.2926, 0.5176, 0.5436], ["O", 0.8335, 0.2687, 0.5066], ["O", 0.3094, 0.6914, 0.624], ["O", 0.282, 0.134, 0.8705], ["Ti", 0.6505, 0.9385, 0.8972], ["Ti", 0.0008, 0.1685, 0.8439], ["O", 0.248, 0.912, 0.6115], ["O", 0.4114, 0.8284, 0.9901], ["O", 0.349, 0.5694, 0.8719], ["O", 0.5674, 0.8569, 0.9341], ["Ti", 0.4305, 0.6168, 0.6174], ["O", 0.5908, 0.4301, 0.5122], ["O", 0.8192, 0.8547, 0.9894], ["O", 0.6114, 0.5853, 0.9112], ["O", 0.7994, 0.5092, 0.9451], ["Ti", 0.2898, 0.815, 0.6513], ["Ti", 0.111, 0.8143, 0.9173], ["O", 0.5323, 0.6865, 0.6426], ["Ti", 0.6418, 0.723, 0.9248], ["O", 0.1932, 0.1401, 0.6238], ["O", 0.3208, 0.1065, 0.7796], ["O", 0.722, 0.1496, 0.8031], ["O", 0.8174, 0.2597, 0.5938], ["O", 0.8243, 0.884, 0.5797], ["O", 0.9179, 0.0437, 0.8141], ["O", 0.4714, 0.3728, 0.7908], ["O", 0.4916, 0.6014, 0.5683], ["O", 0.6521, 0.9699, 0.8401], ["O", 0.8063, 0.9345, 0.8975], ["O", 0.345, 0.0465, 0.6998], ["O", 0.3173, 0.7622, 0.8544], ["O", 0.1381, 0.9694, 0.9405], ["O", 0.005, 0.7845, 0.9553], ["Ti", 0.7591, 0.5508, 0.6215], ["O", 0.0076, 0.8684, 0.8839], ["O", 0.3639, 0.7745, 0.6986], ["Ti", 0.2661, 0.0471, 0.5905], ["Ti", 0.2678, 0.153, 0.6747], ["Ti", 0.4803, 0.5166, 0.8942], ["O", 0.342, 0.6446, 0.7781], ["O", 0.9824, 0.0696, 0.8839], ["Ti", 0.9515, 0.495, 0.9494], ["Ti", 0.5965, 0.084, 0.8111], ["O", 0.6171, 0.6834, 0.9812], ["O", 0.8074, 0.3696, 0.8812], ["Ti", 0.8802, 0.7641, 0.6006], ["O", 0.3523, 0.2531, 0.6633], ["Ti", 0.275, 0.6574, 0.9098], ["O", 0.0395, 0.4628, 0.9098], ["Ti", 0.5078, 0.7971, 0.6761], ["Ti", 0.8783, 0.0193, 0.6865], ["O", 0.8753, 0.542, 0.4989], ["Ti", 0.5909, 0.068, 0.5401], ["O", 0.5982, 0.2294, 0.972], ["Ti", 0.0867, 0.9064, 0.6292], ["O", 0.9228, 0.0028, 0.9577], ["Ti", 0.5645, 0.4234, 0.6571], ["O", 0.7287, 0.2914, 0.6766], ["Ti", 0.0217, 0.1889, 0.7176], ["O", 0.4454, 0.1967, 0.9198], ["O", 0.0913, 0.0859, 0.4895], ["O", 0.5402, 0.2893, 0.6413], ["O", 0.0713, 0.1908, 0.9595], ["O", 0.1112, 0.151, 0.8114], ["O", 0.6095, 0.2442, 0.7411], ["O", 0.6426, 0.4474, 0.6087], ["Ti", 0.1598, 0.2554, 0.5836], ["O", 0.0952, 0.3518, 0.6129], ["O", 0.8961, 0.6782, 0.5603], ["O", 0.8441, 0.8386, 0.8283], ["Ti", 0.0033, 0.4539, 0.5931], ["Ti", 0.6083, 0.1545, 0.9276], ["O", 0.0455, 0.1913, 0.5582], ["Ti", 0.8995, 0.2448, 0.55], ["O", 0.6501, 0.7995, 0.8736], ["O", 0.2531, 0.1188, 0.5464], ["O", 0.6851, 0.039, 0.9453], ["O", 0.2589, 0.8018, 0.9342], ["Ti", 0.7252, 0.4793, 0.8957], ["O", 0.6584, 0.3509, 0.8151], ["Ti", 0.0856, 0.3301, 0.9234], ["Ti", 0.4208, 0.7481, 0.7504], ["Ti", 0.8293, 0.2337, 0.6455], ["O", 0.6753, 0.7031, 0.7992], ["O", 0.8845, 0.2389, 0.8262], ["O", 0.0833, 0.5635, 0.5791], ["Ti", 0.7974, 0.6349, 0.523], ["Ti", 0.523, 0.293, 0.5245], ["O", 0.817, 0.8989, 0.696], ["O", 0.5229, 0.5726, 0.8353], ["O", 0.4315, 0.8883, 0.6438], ["O", 0.2146, 0.728, 0.5286], ["Ti", 0.0269, 0.0488, 0.5394], ["O", 0.5681, 0.0956, 0.6757], ["O", 0.6916, 0.1992, 0.8864], ["O", 0.3639, 0.9804, 0.9322], ["O", 0.4892, 0.0032, 0.5169], ["O", 0.9594, 0.9356, 0.5052], ["O", 0.5467, 0.0432, 0.8963], ["O", 0.5305, 0.0458, 0.7669], ["O", 0.3948, 0.3115, 0.5029], ["O", 0.4329, 0.6949, 0.9213], ["O", 0.4148, 0.9797, 0.8467], ["O", 0.2139, 0.9476, 0.8261], ["O", 0.7561, 0.5578, 0.853], ["Ti", 0.0319, 0.0637, 0.9357], ["O", 0.7081, 0.002, 0.5166], ["O", 0.0964, 0.9863, 0.5794], ["O", 0.2493, 0.5766, 0.9496], ["Ti", 0.7063, 0.8356, 0.8185], ["O", 0.3482, 0.8891, 0.7658], ["O", 0.8809, 0.4804, 0.6232], ["Ti", 0.5348, 0.9981, 0.638], ["O", 0.9355, 0.243, 0.7559], ["O", 0.2293, 0.339, 0.9274], ["O", 0.4311, 0.4636, 0.9395], ["O", 0.5958, 0.4109, 0.8832], ["Ti", 0.5842, 0.4973, 0.5623], ["O", 0.1078, 0.5644, 0.4913], ["O", 0.7836, 0.1013, 0.6548], ["O", 0.014, 0.7929, 0.6162], ["O", 0.5514, 0.437, 0.7126], ["O", 0.0175, 0.5829, 0.9808], ["Ti", 0.5155, 0.3295, 0.8392], ["O", 0.7047, 0.7125, 0.7162], ["O", 0.6686, 0.6212, 0.4844], ["O", 0.7707, 0.0994, 0.7298], ["O", 0.3061, 0.3044, 0.5924], ["O", 0.4453, 0.4906, 0.6427], ["O", 0.7165, 0.5735, 0.5644], ["Ti", 0.8577, 0.1311, 0.7743], ["O", 0.1362, 0.6928, 0.8944], ["O", 0.1954, 0.319, 0.5329]]}, "definitions": "The barrier for holes is the channel's valence edge less the insulator's, and that for electrons is the insulator's conduction edge less the channel's. By our own rule, the glass's valence edge passes over one filled level for every 20 anions, which in oxides usually puts it 0.2 to 0.7 eV under the highest, and with nitrogen can put it further. Its conduction edge passes over up to as many empty levels that are spread over fewer than ten atoms.", "notes_on_the_results": {"caveats": ["The channel has next to no gap in this calculation, and any that the real one has would lower the barrier for electrons."]}, "run_times": ["r²SCAN and HSE06 on the channel's crystal in our DFT code (8 atoms): 296 s on 16 vCPUs (Intel Xeon).", "melt, quench and vibrations of the glass with PET-MAD, 6 runs (105 atoms): 1,273 to 3,228 s each on 4 vCPUs (AMD EPYC, Intel Xeon).", "r²SCAN relaxation of the glass in our DFT code, 6 runs (105 atoms): 143 to 1,404 s each on 16 vCPUs (AMD EPYC, Intel Xeon).", "levels of the glass in our DFT code, once with HSE06 and twice with dielectric-dependent PBE0, 6 runs (105 atoms): 282 to 732 s each on 16 vCPUs (AMD EPYC).", "melt and quench of the insulator on the channel with PET-MAD, 10 runs (268 atoms): 802 to 1,639 s each on 16 vCPUs (AMD EPYC, Intel Xeon).", "r²SCAN relaxation of the stack in our DFT code, 10 runs (268 atoms): 388 to 1,316 s each on 16 vCPUs (AMD EPYC, Intel Xeon)."]}